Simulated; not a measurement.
{"formula": "As2Te3", "space_group": "C2/m", "property": "a dopant's or impurity's charge states, levels and formation energy", "of": {"defect": "Si on As's site", "site": ["As", "4i", 0.2951, 0, 0.8586]}, "series": ["Guests on As's site in As2Te3 (C2/m)", "Si on As's site in different crystals"], "results": {"r²SCAN+rVV10": {"method": {"name": "r²SCAN+rVV10 supercell at one k-point, searched from several starting structures in PBEsol, corrected for its size, and set against HSE06's band edges, with the energies of the states that are stable or nearly so from a larger supercell of 100 atoms at four k-points", "program": "VASP 6.6.1 for the supercells and the alignment of the band edges, and our DFT code for the host's permittivities, gap in HSE06 and competing phases, with our own scripts for the search, the relaxations and the size correction", "known_error": "As it's run here, 23 levels of single acceptors were 0.20 eV from measured ones on average, or 48% of their mean depth, and mostly too deep. It gave no value for 1 more, which may be the harder ones. For impurities of all sorts it missed our pass mark in Ge, since it lacked over a fifth of the levels and it often mistook the change from one guest to another: 29 levels were 24% of the gap off on average, and mostly too high. The tests of the method as it's run here weren't blind: the calculation, and our rules for which values count, were refined after results on those cases had been seen, though nothing was fitted to them. With earlier builds and no larger supercell, a blind test missed our pass mark on 15 acceptors, whose depths were 0.20 eV from measured ones on average (75% of the mean depth), and mostly too large. Formation energies were checked only for 8 interstitial 3d metals in Si, and were 0.43 eV (16%) from measured ones on average, and mostly too low.", "formation_energies": "They are VASP's, all lowered by 0.02 eV, which is our DFT code's difference from it on single points at a charge of +1, each with its own elements. That is because VASP's PAW files here are lighter."}, "values": {"host_band_gap_in_HSE06_eV": 0.76, "stable_charges": [1, 0, -1], "transition_levels": [{"charges": "+1/0", "above_valence_band_eV": 0.41, "below_conduction_band_eV": 0.35}, {"charges": "0/-1", "above_valence_band_eV": 0.49, "below_conduction_band_eV": 0.27}], "formation_energy_with_fermi_level_at_valence_band_top_eV": {"+1": 0.2, "0": 0.61, "-1": 1.1}, "formation_energy_with_fermi_level_in_mid_gap_eV": 0.58, "growth_for_these_energies": {"favours_the_defect": "most", "chemical_potentials_from_elements_at_0_K_eV": {"Si": -0.28, "As": -0.02}, "in_equilibrium_with": ["elemental Te", "solid SiAs₂ from the Materials Project"]}, "unpaired_electrons": {"+1": 0, "0": 1, "-1": 0}, "capture_of_a_carrier": {"check_of_the_relaxation_energy": {"method": "r²SCAN+rVV10 in VASP, on its own structures, corrected for each cell's size", "in_the_first_supercell_at_one_k_point_eV": 0.1, "in_100_atoms_with_four_k_points_eV": 0.1}, "charge_before": -1, "captures": "hole", "zero_phonon_line_eV": 0.49, "relaxation_energy_eV": 0.1, "mean_phonon_energy_meV": null, "huang_rhys_factor": null, "classical_barrier_to_nonradiative_capture_eV": null, "emission_peak_if_radiative_eV": 0.4, "emission_width_at_300_K_eV": 0.17}}, "bader_charges": {"method": "Bader's partition of r²SCAN+rVV10's density in our DFT code, on VASP's structures and spins, in units of e. They are usually much smaller than formal charges.", "by_the_cell's_charge": {"+1": {"guest": 0.74, "atom_that_it_replaces": 0.23, "nearest_neighbours": [{"element": "Te", "count": 6, "mean_charge": -0.17, "in_the_perfect_crystal": -0.12}]}, "0": {"guest": 0.63, "atom_that_it_replaces": 0.23, "nearest_neighbours": [{"element": "Te", "count": 6, "mean_charge": -0.18, "in_the_perfect_crystal": -0.12}]}, "−1": {"guest": 0.54, "atom_that_it_replaces": 0.23, "nearest_neighbours": [{"element": "Te", "count": 6, "mean_charge": -0.2, "in_the_perfect_crystal": -0.12}]}}}, "second_code": {"method": "Our DFT code repeated the stable states in r²SCAN+rVV10 as single points on VASP's structures and spins, with its own PAW files and its own energies of the elements. It then searched each for a lower electronic state, with the spin free and the atoms held. The structures, the band edges, any change in a larger supercell and any hydrogen-like estimate are taken from the first calculation, so those aren't checked.", "levels_above_valence_band": {"(+1/0)": {"VASP_eV": 0.41, "dft_eV": 0.41, "difference_as_percent_of_the_gap": 0.5}, "(0/−1)": {"VASP_eV": 0.49, "dft_eV": 0.5, "difference_as_percent_of_the_gap": 0.5}}, "formation_energy_from_the_elements_in_mid_gap": {"dft_eV": 0.32, "difference_as_percent": -7.0}, "search_by_charge": {"+1": "It found no state more than 0.05 eV lower.", "0": "It found no state more than 0.05 eV lower.", "−1": "It found no state more than 0.05 eV lower."}}, "g0w0": {"method": "Our DFT code ran G₀W₀ from r²SCAN, without spin–orbit coupling, on the host's own cell, with a k-mesh of 4×4×2, and on the defect's closed shells, with the supercell's 50 sites and one k-point. A closed shell's quasiparticle gives the level with the atoms held, and our own code corrects that for the cell's size, taking its charge as a point. VASP's energy of the relaxation that follows is added where an electron leaves, and subtracted where one arrives. A level that takes several electrons at once is the mean of its steps. These levels weren't converged in the cell's size or checked against measurements, and a d or f level can depend strongly on the functional from which G₀W₀ starts.", "host's_gap_eV": 0.74, "levels": {"(+1/0)": {"r²SCAN+rVV10's_level_as_percent_of_HSE06's_gap": 54, "G₀W₀'s_level_above_its_valence_band_eV": 0.39, "as_percent_of_its_gap": 53, "steps": [{"from_charge": 1, "to_charge": 0, "G₀W₀'s_level_with_the_atoms_held_eV": 0.47, "r²SCAN+rVV10's_relaxation_energy_eV": 0.1, "change_in_a_larger_supercell_eV": 0.01}]}, "(0/−1)": {"r²SCAN+rVV10's_level_as_percent_of_HSE06's_gap": 65, "G₀W₀'s_level_above_its_valence_band_eV": 0.42, "as_percent_of_its_gap": 57, "steps": [{"from_charge": -1, "to_charge": 0, "G₀W₀'s_level_with_the_atoms_held_eV": 0.27, "r²SCAN+rVV10's_relaxation_energy_eV": 0.1, "change_in_a_larger_supercell_eV": 0.04}]}}}}, "HSE06": {"method": {"name": "HSE06 supercell at one k-point, with the atoms relaxed from where r²SCAN+rVV10 left them after a search in PBEsol, and corrected for its size, with r²SCAN+rVV10's changes of energy in a larger supercell of 100 atoms at four k-points", "program": "Our DFT code, after the semilocal runs in VASP 6.6.1, with our own scripts for the search, the relaxations and the size correction", "known_error": "As it's run here, 22 levels of single acceptors were 0.12 eV from measured ones on average, or 29% of their mean depth. It gave no value for 2 more, which may be the harder ones. For impurities of all sorts it missed our pass mark in Ge, since it lacked over a fifth of the levels and it often mistook the change from one guest to another: 30 levels were 24% of the gap off on average, and mostly too high. The tests of the method as it's run here weren't blind: the calculation, and our rules for which values count, were refined after results on those cases had been seen, though nothing was fitted to them."}, "values": {"host_band_gap_eV": 0.73, "stable_charges": [1, 0, -1], "transition_levels": [{"charges": "+1/0", "above_valence_band_eV": 0.42, "below_conduction_band_eV": 0.31}, {"charges": "0/-1", "above_valence_band_eV": 0.47, "below_conduction_band_eV": 0.26}], "capture_of_a_carrier": {"check_of_the_relaxation_energy": {"method": "r²SCAN+rVV10 in VASP, on its own structures, corrected for each cell's size", "in_the_first_supercell_at_one_k_point_eV": 0.1, "in_100_atoms_with_four_k_points_eV": 0.1}, "charge_before": -1, "captures": "hole", "zero_phonon_line_eV": 0.47, "relaxation_energy_eV": 0.12, "mean_phonon_energy_meV": 16, "huang_rhys_factor": 7.2, "classical_barrier_to_nonradiative_capture_eV": 0.27, "emission_peak_if_radiative_eV": 0.35, "emission_width_at_300_K_eV": 0.19}}}, "DD-RSH-CAM": {"method": {"name": "DD-RSH-CAM supercell at one k-point, with the atoms relaxed from where r²SCAN+rVV10 left them after a search in PBEsol, and corrected for its size, with r²SCAN+rVV10's changes of energy in a larger supercell of 100 atoms at four k-points", "program": "Our DFT code, after the semilocal runs in VASP 6.6.1, with our own scripts for the search, the relaxations and the size correction", "known_error": "As it's run here, 20 levels of single acceptors were 0.53 eV from measured ones on average, or 122% of their mean depth, and mostly too deep. We count that as a miss. It gave no value for 4 more, which may be the harder ones. For impurities of all sorts it missed our pass mark in Ge, since it lacked over a fifth of the levels and it often mistook the change from one guest to another: 30 levels were 23% of the gap off on average, and mostly too high. The tests of the method as it's run here weren't blind: the calculation, and our rules for which values count, were refined after results on those cases had been seen, though nothing was fitted to them."}, "values": {"host_band_gap_eV": 0.6, "stable_charges": [1, 0, -1], "transition_levels": [{"charges": "+1/0", "above_valence_band_eV": 0.31, "below_conduction_band_eV": 0.29}, {"charges": "0/-1", "above_valence_band_eV": 0.36, "below_conduction_band_eV": 0.24}], "capture_of_a_carrier": {"check_of_the_relaxation_energy": {"method": "r²SCAN+rVV10 in VASP, on its own structures, corrected for each cell's size", "in_the_first_supercell_at_one_k_point_eV": 0.1, "in_100_atoms_with_four_k_points_eV": 0.1}, "charge_before": -1, "captures": "hole", "zero_phonon_line_eV": 0.36, "relaxation_energy_eV": 0.1, "mean_phonon_energy_meV": null, "huang_rhys_factor": null, "classical_barrier_to_nonradiative_capture_eV": null, "emission_peak_if_radiative_eV": 0.27, "emission_width_at_300_K_eV": 0.17}}}}, "formation_energy_from_the_elements_in_mid_gap": {"about": "The guest comes from its element at 0 K, and any atom that it replaces returns to its own, so no compound limits their chemical potentials. The Fermi level is in the middle of HSE06's gap, and each method has its own lowest charge there. The elements have r²SCAN's structures and magnetic orders in each method, but for weak moments and moves worth under 0.05 eV, and any change that r²SCAN found in a larger supercell is added in each. Unless it's noted otherwise, the r²SCAN and rev-vdW-DF2 values are VASP's, shifted by our DFT code's difference from it on single points in r²SCAN. The HSE06 value comes from the same code and supercells as its levels, with no dispersion forces. The rev-vdW-DF2 value comes from single points in VASP on r²SCAN's structures and spins, at each charge within 0.5 eV of the lowest in r²SCAN. HSE06's and rev-vdW-DF2's formation energies haven't been checked against measurements.", "r²SCAN+rVV10": {"program": "VASP, shifted towards our DFT code", "charge": 1, "energy_eV": 0.32}, "HSE06": {"program": "our DFT code", "charge": 1, "energy_eV": 0.26, "by_charge_with_fermi_level_at_valence_band_top_eV": {"+1": -0.11, "0": 0.31, "−1": 0.78}}, "rev-vdW-DF2": {"program": "VASP, shifted towards our DFT code", "charge": 1, "energy_eV": 0.38}, "agreement": {"on_the_sign": "they agree", "spread_eV": 0.12, "spread_as_percent_of_the_mean_size": 38}}, "explaining_quantities": {"about": "These are for the first supercell, and the charges that came out stable, except those whose energy is only an estimate. Each functional relaxes from the last one's structure, and stops once it's predicted to gain under 8 meV more (16 in r²SCAN, after its first step), so distances may be a few hundredths of an Å off its own minimum, or still the last one's. One k-point can split bonds that should be equal, by as much as 6% for a soft centre in a narrow gap, and so a splitting of that size doesn't show a real distortion. A guest's move off its site may be false too. Orbitals are Kohn–Sham ones at the supercell's one k-point, which misses the band edges, and count from that functional's own valence-band top with no correction for the cell's charge, so they aren't transition levels. The nearest atoms needn't all be bonded.", "host_band_edges_on_r²SCAN+rVV10's_structure_with_the_mean_potentials_aligned": {"r²SCAN+rVV10": {"valence_band_top_eV": 0.0, "conduction_band_bottom_eV": 0.52}, "HSE06": {"valence_band_top_eV": -0.15, "conduction_band_bottom_eV": 0.61}}, "host_static_permittivity_in_r²SCAN_principal_values": [21.2, 119.8, 139.8], "r²SCAN+rVV10": {"moments_and_shares": "within VASP's atomic spheres", "nearest_atoms_of_the_replaced_atom_Å": {"Te": [2.73, 2.83, 2.83, 2.92, 2.92, 3.0]}, "by_charge": {"+1": {"nearest_atoms_Å": {"Te": [2.74, 2.74, 2.76, 2.77, 2.8]}, "guest_off_its_site_Å": 0.07, "largest_move_of_a_host_atom_Å": 0.23, "the_cell's_moment_μB": 0, "highest_filled_orbital": {"eV": -0.13, "percent_on_the_guest": 0}, "lowest_empty_orbital": {"percent_on_the_guest": 13}}, "0": {"nearest_atoms_Å": {"Te": [2.76, 2.76, 2.8, 2.8, 2.86]}, "guest_off_its_site_Å": 0.04, "largest_move_of_a_host_atom_Å": 0.12, "the_cell's_moment_μB": 1, "moment_on_the_guest_μB": 0.1, "highest_filled_orbital": {"eV": 0.17, "percent_on_the_guest": 13}, "lowest_empty_orbital": {"eV": 0.37, "percent_on_the_guest": 13}}, "-1": {"nearest_atoms_Å": {"Te": [2.79, 2.79, 2.84, 2.84, 2.9]}, "guest_off_its_site_Å": 0.09, "largest_move_of_a_host_atom_Å": 0.09, "the_cell's_moment_μB": 0, "highest_filled_orbital": {"eV": 0.2, "percent_on_the_guest": 13}, "lowest_empty_orbital": {"eV": 0.65, "percent_on_the_guest": 2}}}}, "HSE06": {"moments_and_shares": "Hirshfeld's and Voronoi's, in our DFT code", "nearest_atoms_of_the_replaced_atom_Å": {"Te": [2.7, 2.82, 2.82, 2.91, 2.92, 2.99]}, "by_charge": {"+1": {"nearest_atoms_Å": {"Te": [2.71, 2.71, 2.74, 2.75, 2.76]}, "guest_off_its_site_Å": 0.08, "largest_move_of_a_host_atom_Å": 0.28, "the_cell's_moment_μB": 0, "highest_filled_orbital": {"eV": -0.17, "percent_on_the_guest": 1}, "lowest_empty_orbital": {"eV": 0.62, "percent_on_the_guest": 10}}, "0": {"nearest_atoms_Å": {"Te": [2.74, 2.74, 2.79, 2.79, 2.83]}, "guest_off_its_site_Å": 0.06, "largest_move_of_a_host_atom_Å": 0.13, "the_cell's_moment_μB": 1, "moment_on_the_guest_μB": 0.12, "highest_filled_orbital": {"eV": 0.21, "percent_on_the_guest": 11}, "lowest_empty_orbital": {"eV": 0.62, "percent_on_the_guest": 10}}, "-1": {"nearest_atoms_Å": {"Te": [2.78, 2.78, 2.84, 2.84, 2.84]}, "guest_off_its_site_Å": 0.12, "largest_move_of_a_host_atom_Å": 0.11, "the_cell's_moment_μB": 0, "highest_filled_orbital": {"eV": 0.22, "percent_on_the_guest": 11}, "lowest_empty_orbital": {"eV": 0.92, "percent_on_the_guest": 2}}}}, "DD-RSH-CAM": {"moments_and_shares": "Hirshfeld's and Voronoi's, in our DFT code", "nearest_atoms_of_the_replaced_atom_Å": {"Te": [2.82, 2.82, 2.93, 2.93, 2.99]}, "by_charge": {"+1": {"nearest_atoms_Å": {"Te": [2.76, 2.76, 2.76]}, "guest_off_its_site_Å": 0.08, "largest_move_of_a_host_atom_Å": 0.28, "the_cell's_moment_μB": 0, "highest_filled_orbital": {"eV": -0.16, "percent_on_the_guest": 1}, "lowest_empty_orbital": {"eV": 0.45, "percent_on_the_guest": 10}}, "0": {"nearest_atoms_Å": {"Te": [2.75, 2.75, 2.8, 2.8, 2.83]}, "guest_off_its_site_Å": 0.06, "largest_move_of_a_host_atom_Å": 0.13, "the_cell's_moment_μB": 1, "moment_on_the_guest_μB": 0.12, "highest_filled_orbital": {"eV": 0.17, "percent_on_the_guest": 10}, "lowest_empty_orbital": {"eV": 0.44, "percent_on_the_guest": 10}}, "-1": {"nearest_atoms_Å": {"Te": [2.78, 2.78, 2.84, 2.84, 2.85]}, "guest_off_its_site_Å": 0.11, "largest_move_of_a_host_atom_Å": 0.11, "the_cell's_moment_μB": 0, "highest_filled_orbital": {"eV": 0.18, "percent_on_the_guest": 10}, "lowest_empty_orbital": {"eV": 0.79, "percent_on_the_guest": 2}}}}}, "structure": {"host": {"relaxed_in": "r²SCAN+rVV10", "relaxed_by": "our DFT code", "cell": {"a": 14.613, "b": 4.022, "c": 9.989, "beta": 94.73}, "sites": [["As", "4i", 0.1175, 0, 0.4386], ["As", "4i", 0.2951, 0, 0.8586], ["Te", "4i", 0.1283, 0, 0.9679], ["Te", "4i", 0.2785, 0, 0.3361], ["Te", "4i", 0.4653, 0, 0.7121]], "starting_structure": "a measured one from the Crystallography Open Database"}, "defect_in_r²SCAN+rVV10": {"supercell_vectors_Å": [[-0.856, 0.0, 9.952], [7.307, -10.054, 0.024], [7.307, 10.054, 0.024]], "the_16_nearest_atoms_from_the_guest_by_charge_Å": {"+1": [["Te", -2.44, 0.0, 1.07], ["Te", 0.96, 1.9, 1.72], ["Te", 0.96, -1.91, 1.71], ["Te", -0.78, 1.93, -1.82], ["Te", -0.79, -1.93, -1.82], ["Te", 2.51, 0.0, -1.25], ["As", -1.55, 2.01, 2.84], ["As", -1.54, -2.02, 2.84], ["As", 1.66, -2.05, -2.8], ["As", 1.66, 2.05, -2.8], ["As", 0.05, 4.06, 0.08], ["As", 0.04, -4.07, 0.07], ["Te", -2.49, 4.05, 1.1], ["Te", -0.78, -0.01, 4.82], ["Te", -2.49, -4.06, 1.1], ["As", -2.4, 0.0, -4.33]], "0": [["Te", -2.47, 0.0, 1.04], ["Te", 0.95, 1.93, 1.72], ["Te", 0.95, -1.93, 1.73], ["Te", -0.78, 1.94, -1.87], ["Te", -0.79, -1.93, -1.87], ["Te", 2.58, 0.0, -1.24], ["As", -1.56, 1.98, 2.81], ["As", -1.56, -1.98, 2.81], ["As", 1.68, -2.05, -2.74], ["As", 1.68, 2.05, -2.74], ["As", -0.01, -4.03, 0.05], ["As", 0.0, 4.03, 0.05], ["Te", -2.53, 4.02, 1.09], ["Te", -2.53, -4.02, 1.09], ["Te", -0.8, 0.0, 4.82], ["As", -2.43, 0.0, -4.35]], "-1": [["Te", -2.5, 0.0, 1.08], ["Te", 0.93, 1.94, 1.78], ["Te", 0.93, -1.94, 1.78], ["Te", -0.84, 1.97, -1.87], ["Te", -0.84, -1.97, -1.87], ["Te", 2.64, 0.0, -1.19], ["As", 1.65, -2.03, -2.66], ["As", 1.65, 2.04, -2.66], ["As", -1.58, -1.97, 2.83], ["As", -1.59, 1.97, 2.83], ["As", -0.05, 3.99, 0.08], ["As", -0.05, -4.0, 0.08], ["Te", -2.58, 4.0, 1.12], ["Te", -2.57, -4.0, 1.13], ["Te", -0.83, 0.0, 4.85], ["As", -2.47, 0.0, -4.31]]}}}, "notes": {"on all the methods": ["Charges from +1 to −1 were calculated, in a supercell of 50 atoms whose images lie 10.0 Å apart. There, at one mean-value k-point, away from Γ, VASP relaxed 63 defect structures with PBEsol, and then, with r²SCAN+rVV10, the best at each charge that the defect held. A relaxation stops, often at its first step in the second functional, once it is predicted to gain under 4 meV more in the first or 8 meV in the second (16 after its first step), and that gain is counted. One that runs out of steps may have up to 50 meV left. The size correction (after Kumagai and Oba) uses a static permittivity of 21 to 140 by axis. Of the structures in PBEsol, 20 began from random distortions on the reported site, at charges of +1, 0 and −1, and two of these came to no usable end. Where PBEsol left other forms near the best there, the lowest few were relaxed in r²SCAN+rVV10 too. Last, four in PBEsol began from the best structure of a nearby charge. That stage, with its finds carried to nearby charges, lowered the first supercell's own state by 0.26 eV at +1. Since the first supercell's size can decide between close structures, three more of them, at a charge of +1, were relaxed in r²SCAN+rVV10 in a larger one too. For the charge +1 such a structure lies 0.16 eV (21% of HSE06's gap) below the earlier choice there, and 0.26 eV above it in the first supercell. It takes that one's place in both cells. A structure that was replaced didn't go on to the hybrids, in which it could be the lower. Each of two sites of As had its own search through the charges. The numbers here are for the site As2, on which the defect costs least in r²SCAN+rVV10, to within 0.05 eV, at a charge of 0.", "The levels on the other site are only for information, and are from r²SCAN+rVV10's energies in the first supercell, counted from HSE06's valence-band top. On As1 it costs 0.46 eV more in mid-gap, and has (+1/−1) at 0.34 eV.", "Only the nearest neighbours are listed, so longer bonds may be left out.", "An element's sites are numbered in the order in which the structure lists them.", "Every value leaves out spin–orbit coupling, which in r²SCAN+rVV10 narrows the host's gap by 0.14 eV (26%).", "The host was relaxed with its symmetry kept. On a coarser k-mesh that both codes took, VASP's gap with the supercell's PAW files differs from our DFT code's in HSE06 by −0.042 eV (−5.5%), and in DD-RSH-CAM by −0.019 eV (−3.1%). The conduction-band bottom is set by our DFT code's gap, so depths below it from VASP's cells would change by as much against VASP's own.", "DD-RSH-CAM's share of exact exchange comes from the electronic permittivity in r²SCAN, and wasn't made self-consistent. Fitted to the screening in the random-phase approximation on r²SCAN's bands, its inverse range is 1.20 Å⁻¹.", "The search can still miss a lower structure. In 91 settled defects of a random sample, twelve further random starting structures at each charge that they held lowered the least energy at some Fermi level by over 0.1 eV in 11, in r²SCAN's first supercell. The median of those falls was 0.4 eV (17% of the gap), and the largest 1.9 eV. Counting unstable charges too, 27 of 424 states fell by over 0.1 eV. This record's values include no such further random structures.", "At a charge of +1, the stage with random starts replaced the search's earlier state, for a gain of under 0.5 eV. That earlier state may not have gone on to any larger supercell or hybrid, where it could be the lower. ", "To scale any error here, 0.1 eV is 13% of this crystal's gap in HSE06. The tests and other runs of ours that the methods' notes cite mostly used earlier builds of the programs."], "on r²SCAN+rVV10": ["Aligned by the mean electrostatic potential, HSE06's valence-band top lies 0.15 eV below r²SCAN+rVV10's, and its conduction-band bottom 0.09 eV above r²SCAN+rVV10's, whose gap is 0.52 eV with the supercell's settings. Unless it is said below, a deep level stays put while those edges move, so its depth changes by that edge's shift.", "With r²SCAN+rVV10, VASP also relaxed the states that are stable or nearly so in a larger supercell, of 100 atoms whose images lie 14.6 Å apart, and corrected them likewise. That changed their energies by +0.07 eV at +1, +0.08 eV at 0 and +0.12 eV at −1. In that cell they and the perfect crystal were last relaxed with four k-points in place of one, which by itself changed their energies by up to 0.01 eV. The results include those changes, while the structures and the relaxation that follows a capture are the first cell's. Any other charge takes the change of the nearest one that was repeated, or of that one's earlier structure where the larger cell chose another. Counting from the valence-band top, and with the structures that the larger cell chose, the first cell alone gave (+1/0) at 0.39 eV; (0/−1) at 0.45 eV.", "At a charge of −1 the defect can capture a hole from the valence-band top, which frees 0.49 eV. The atoms then move, by 2.1 amu^½ Å in mass-weighted distance, and give 0.10 eV to phonons, so the emission peaks at 0.40 eV. Of that relaxation, 0.03 eV is the correction for the cell's size, mostly for the ions' polarisation beyond it. The motion and its forces are only those within the cell. They relax too little within the cell for the phonons' energy to be told from noise, but by a classical estimate the band is 0.17 eV wide at half its height at 300 K. As it came, that energy is 17 meV, for a Huang–Rhys factor of 5.8, which is only for information. The two states' parabolas cross 0.39 eV up, which is the classical barrier to capture without light. Any error in HSE06's gap passes into these energies. With so little relaxation the barrier can't be told from noise either. In our tests of an earlier version of this method in GaN, emission peaks were 0.15 to 0.9 eV too low, or 4 to 26% of its gap.", "The charge 0 is stable by only 0.04 eV, which is within this method's error, so it may not be stable at all.", "The chemical potentials rest on energies at 0 K in r²SCAN+rVV10, by our DFT code, of the elements, the host and any competing phases, each relaxed within its symmetry and searched for lower magnetic states in small cells. Those phases were picked from lists of known and predicted crystals by earlier calculations and learned potentials' estimates, so one may have been missed. Unmeasured cells that seem to be only the host with a little of the guest weren't counted."], "on HSE06": ["Our DFT code then relaxed the perfect cell and three of the defect's structures in HSE06, on the same lattice but without dispersion forces. The perfect cell's atoms moved by up to 0.03 Å, which gained 0.08 eV, and the defect's structures were given the same moves beforehand. The valence-band top and the gap of 0.73 eV are HSE06's by our DFT code for the crystal's own cell, whose atoms were relaxed likewise, but on a k-mesh and with its symmetry kept. That narrowed the gap by 0.03 eV.", "At each structure's end our DFT code searched for a lower electronic state, with the net spin free. The atoms were held in that search, so it can miss a state that is lower only once they have moved. For the states that count it found none more than 0.03 eV lower.", "With r²SCAN+rVV10, VASP also relaxed the states that are stable or nearly so in a larger supercell, of 100 atoms whose images lie 14.6 Å apart, and corrected them likewise. That changed their energies by +0.07 eV at +1, +0.08 eV at 0 and +0.12 eV at −1. In that cell they and the perfect crystal were last relaxed with four k-points in place of one, which by itself changed their energies by up to 0.01 eV. HSE06 wasn't run in that cell, and its energies at those charges are given the same changes. Any other charge takes the change of the nearest one that was repeated, or of that one's earlier structure where the larger cell chose another.", "As the Fermi level rises through the gap, the defect's charge goes from +1 to 0, then −1. (+1/0) lies 0.42 eV above the valence-band top and 0.31 eV below the conduction-band bottom. (0/−1) lies 0.47 eV above the valence-band top and 0.26 eV below the conduction-band bottom.", "Counting from the valence-band top, the study from r²SCAN+rVV10's energies, in HSE06's gap of 0.76 eV on r²SCAN's structure, has (+1/0) at 0.41 eV; (0/−1) at 0.49 eV.", "The defect's own relaxation in HSE06 gained 0.02 eV at +1, 0.01 eV at 0 and 0.02 eV at −1.", "At a charge of −1 the defect can capture a hole from the valence-band top, which frees 0.47 eV. The atoms then move, by 2.3 amu^½ Å in mass-weighted distance, and give 0.12 eV to phonons, so the emission peaks at 0.35 eV. Of that relaxation, 0.04 eV is the correction for the cell's size, mostly for the ions' polarisation beyond it. The motion and its forces are only those within the cell. By the forces that set off that motion, the phonons' mean energy is 16 meV, and so the Huang–Rhys factor is 7.2. That makes the band 0.10 eV wide at half its height in the cold, and 0.19 eV at 300 K. The two states' parabolas cross 0.27 eV up, which is the classical barrier to capture without light. Any error in HSE06's gap passes into these energies. Stiff modes rule the phonons' mean energy, so the Huang–Rhys factor is a lower bound. This hybrid's light, as it's calculated here, wasn't checked against measurement.", "The charge 0 is stable by only 0.02 eV, which is within this method's error, so it may not be stable at all."], "on DD-RSH-CAM": ["Our DFT code then relaxed the perfect cell and three of the defect's structures in DD-RSH-CAM, on the same lattice but without dispersion forces. The perfect cell's atoms moved by up to 0.02 Å, which gained 0.01 eV, and the defect's structures were given the same moves beforehand. The valence-band top and the gap of 0.60 eV are DD-RSH-CAM's by our DFT code for the crystal's own cell, whose atoms were relaxed likewise, but on a k-mesh and with its symmetry kept. That hardly changed the gap. DD-RSH-CAM's share of exact exchange falls from 100% at short range to 3% at long range, which is the inverse of the crystal's electronic permittivity, and is half way between at 0.4 Å.", "At each structure's end our DFT code searched for a lower electronic state, with the net spin free. The atoms were held in that search, so it can miss a state that is lower only once they have moved. For the states that count it found none more than 0.03 eV lower.", "With r²SCAN+rVV10, VASP also relaxed the states that are stable or nearly so in a larger supercell, of 100 atoms whose images lie 14.6 Å apart, and corrected them likewise. That changed their energies by +0.07 eV at +1, +0.08 eV at 0 and +0.12 eV at −1. In that cell they and the perfect crystal were last relaxed with four k-points in place of one, which by itself changed their energies by up to 0.01 eV. DD-RSH-CAM wasn't run in that cell, and its energies at those charges are given the same changes. Any other charge takes the change of the nearest one that was repeated, or of that one's earlier structure where the larger cell chose another.", "As the Fermi level rises through the gap, the defect's charge goes from +1 to 0, then −1. (+1/0) lies 0.31 eV above the valence-band top and 0.29 eV below the conduction-band bottom. (0/−1) lies 0.36 eV above the valence-band top and 0.24 eV below the conduction-band bottom.", "Counting from the valence-band top, the study from r²SCAN+rVV10's energies, in HSE06's gap of 0.8 eV, has (+1/0) at 0.41 eV; (0/−1) at 0.49 eV. That puts (+1/0) 0.35 eV and (0/−1) 0.27 eV below HSE06's conduction-band bottom.", "The defect's own relaxation in DD-RSH-CAM gained 0.02 eV at +1, 0.01 eV at 0 and 0.02 eV at −1.", "At a charge of −1 the defect can capture a hole from the valence-band top, which frees 0.36 eV. The atoms then move, by 2.1 amu^½ Å in mass-weighted distance, and give 0.10 eV to phonons, so the emission peaks at 0.27 eV. Of that relaxation, 0.03 eV is the correction for the cell's size, mostly for the ions' polarisation beyond it. The motion and its forces are only those within the cell. They relax too little within the cell for the phonons' energy to be told from noise, but by a classical estimate the band is 0.17 eV wide at half its height at 300 K. As it came, that energy is 16 meV, for a Huang–Rhys factor of 6.1, which is only for information. The two states' parabolas cross 0.19 eV up, which is the classical barrier to capture without light. Any error in DD-RSH-CAM's gap passes into these energies. With so little relaxation the barrier can't be told from noise either. This hybrid's light, as it's calculated here, wasn't checked against measurement.", "The charge 0 is stable by only 0.02 eV, which is within this method's error, so it may not be stable at all."]}, "run_times": ["HSE06 single point, with a search for lower states, in our DFT code, 2 runs (50 atoms): 183 to 698 s each on 8 vCPUs (AMD EPYC, Intel Xeon).", "HSE06 relaxation, with a search for lower states, in our DFT code, 4 runs (50 atoms): 180 to 870 s each on 8 vCPUs (AMD EPYC, Intel Xeon).", "HSE06 band edges of the host in our DFT code (10 atoms): 23 s on 16 vCPUs (AMD EPYC).", "HSE06 relaxation of the host's own cell in our DFT code (10 atoms): 131 s on 8 vCPUs (Intel Xeon).", "HSE06 band edges of the host in our DFT code (10 atoms): 117 s on 8 vCPUs (Intel Xeon).", "DD-RSH-CAM single point, with a search for lower states, in our DFT code, 2 runs (50 atoms): 211 to 831 s each on 8 vCPUs (AMD EPYC, Intel Xeon).", "DD-RSH-CAM relaxation, with a search for lower states, in our DFT code, 4 runs (50 atoms): 169 to 859 s each on 8 vCPUs (AMD EPYC, Intel Xeon).", "DD-RSH-CAM band edges of the host in our DFT code (10 atoms): 25 s on 16 vCPUs (AMD EPYC).", "DD-RSH-CAM relaxation of the host's own cell in our DFT code (10 atoms): 118 s on 8 vCPUs (Intel Xeon).", "DD-RSH-CAM band edges of the host in our DFT code (10 atoms): 53 s on 8 vCPUs (AMD EPYC).", "HSE06 single point of a reference in our DFT code, 2 runs (2 atoms): 7 to 28 s each on 8 vCPUs (AMD EPYC).", "r²SCAN+rVV10 single point, with a search for lower states, in our DFT code, 4 runs (50 atoms): 56 to 221 s each on 8 vCPUs (AMD EPYC, Intel Xeon).", "r²SCAN+rVV10 single point of a reference in our DFT code, 2 runs (2 atoms): 3 to 8 s each on 8 vCPUs (AMD EPYC, Intel Xeon).", "G₀W₀ of the host in our DFT code (10 atoms): 92 s on 16 vCPUs (Intel Xeon).", "G₀W₀ of a doped supercell in our DFT code, 2 runs (50 atoms): 234 to 258 s each on 16 vCPUs (Intel Xeon)."]}